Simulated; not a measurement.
{"formula": "Sr3CaAl8", "space_group": "R3m", "property": "optical response and colour of a metal", "method": {"name": "r²SCAN", "program": "dft", "known_error": "In our tests on 21 metals, its reflectance near 633 nm missed the measured one by 4 percentage points in the median, but by 19 to 28 in copper, TiN and AuAl₂, and in an earlier test by 38 in VN."}, "notes": ["The spectrum is that of independent particles, without local fields or spin–orbit coupling. The free electrons' damping isn't calculated, but taken as 0.1 eV. The transitions between bands are smeared by 0.1 eV, and their lifetimes, which would smooth peaks and dips, are left out.", "A reflectance is a flat surface's at normal incidence, and the colour is that of its mirror reflection in daylight. They and ε are means over polarisations. The film is free-standing and has that mean ε, and the sunlight is AM1.5G. The sphere is far smaller than the wavelength, and a value for a range is a mean over photon energy. The dip is the lowest clear local minimum from 390 to 750 nm, and its place is only rough.", "The lowest plasmon is taken as the first energy at which ε₁ rises through zero with an ε₂ under 2, or under 5 if that zero is sharp. The strongest peak of energy loss can lie far higher. Over 8 eV ε₁ often grazes zero, so the plasmon can be many eV wide, and another zero could have counted. Its energy hasn't been tested against measurement."], "structure": {"cell": {"a": 5.801, "c": 28.342}, "sites": [["Sr", "3a", 0, 0, 0], ["Sr", "3a", 0, 0, 0.1251], ["Sr", "3a", 0, 0, 0.5008], ["Ca", "3a", 0, 0, 0.6252], ["Al", "3a", 0, 0, 0.3128], ["Al", "3a", 0, 0, 0.8126], ["Al", "9b", 0.1666, 0.8334, 0.8971], ["Al", "9b", 0.1671, 0.8329, 0.395]], "relaxed_in": "r²SCAN", "starting_structure": "a calculated one from the Materials Project"}, "values": {"unscreened_plasma_energy_of_free_electrons_eV": 5.34, "least_unscreened_plasma_energy_over_polarisations_eV": 5.28, "polarisation_of_plasmon_and_onset": "none, as they are those of the mean ε", "lowest_plasmon_eV": 12.68, "interband_onset_eV": null, "reflectance_percent": {"450 nm": 60, "550 nm": 54, "633 nm": 60, "650 nm": 61}, "permittivity_at_633_nm": {"ε1": -7.1, "ε2": 15}, "dip_in_reflectance": {"wavelength_nm": 520, "reflectance_percent": 51}, "interband_ε2": {"0.5 eV": 79, "0.75 eV": 39, "1 eV": 28, "1.25 eV": 17, "1.5 eV": 25, "2 eV": 15, "3 eV": 11, "5 eV": 4.7}, "plasmonic_quality_−ε1/ε2_at_633_nm": 0.46, "colour_CIELAB": {"L*": 79, "a*": 7, "b*": -3, "C*": 7}, "sunlight_absorbed_by_an_opaque_piece_percent": 35, "daylight_through_a_10_nm_film_percent": 29, "width_of_hyperbolic_range_eV": 0.0, "absorption_of_a_small_sphere_in_water_um2_per_um3": {"400 to 700 nm": 19, "700 to 1350 nm": 5.2}, "mean_interband_ε2_from_800_to_2500_nm": 33}, "ground_state": {"method": "r²SCAN", "program": "dft", "energy_above_hull_meV_per_atom": 19, "magnetic_order": "none"}, "notes_on_the_results": {"notes": ["The free electrons' plasma energy is 5.34 eV (5.4 across c and 5.3 along c). With the transitions between bands, the lowest plasmon lies at 12.68 eV, where the mean ε₁ rises through zero and ε₂, with the free electrons' part, is 0.15.", "Up to 8 eV, the mean ε₂ of the transitions between bands has local peaks of 26 at 1.5 eV and 18 at 2.6 eV. It is already over 1 at 0.3 eV, the lowest energy that is looked at, so no onset is given. A clear window, in which it stays under 1 just above the plasmon, is looked for only where the plasmon lies under 5 eV.", "Between 0.5 and 5 eV, a small sphere of it in water absorbs with its most prominent peak at 2.28 eV, where its cross-section for each volume is 18 μm² per μm³ and ε is −3.2 + 13i. By 5 eV that cross-section has risen further, to 79. The sphere's plasmon needs ε₁ near −3.5 and a small ε₂."]}, "run_times": {"this_property": ["r²SCAN single point with independent-particle optics (12 atoms, 256 k-points, 134 bands, k·p interpolation between the k-points): 91 s on 4 vCPUs (AMD EPYC)."]}}